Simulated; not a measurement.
{"formula": "C6H6Li2O6", "space_group": "C2/m", "property": "dielectric response", "method": {"name": "r²SCAN perturbation theory for the field, and r²SCAN+rVV10 finite displacements for the vibrations, at 0 K", "program": "dft"}, "notes": ["Harmonic stretches of bonds to H lie several per cent above the real ones.", "Any group that turns in the real crystal, and would add to the static permittivity, is held here in one orientation.", "The indices and the reflectance, at normal incidence, hold well below the gap and above the vibrations, and the polarisability is by Clausius and Mossotti's relation. A single permittivity is a mean over directions, and the single index and the reflectance follow from the mean electronic permittivity. The principal indices are listed lowest first, and the birefringence is their spread.", "Tensors have x along a and y in the plane of a and b, and a Born tensor is that of the atom at its site's listed position, with a row for each direction of the field. An element's sites are numbered in the structure's order.", "The listed frequencies are harmonic, at Γ and transverse, with each degenerate set given once. Stability away from Γ wasn't calculated.", "The remaining notes are on the crystal's structure and ground state.", "The gap in r²SCAN+rVV10 is typically 20 to 30% too narrow, by our tests."], "structure": {"cell": {"a": 15.827, "b": 6.237, "c": 7.889, "beta": 116.31}, "sites": [["Li", "4i", 0.101, 0, 0.0493], ["Li", "4i", 0.2828, 0, 0.9333], ["H", "4i", 0.1649, 0, 0.5212], ["H", "4i", 0.4874, 0, 0.1684], ["H", "8j", 0.175, 0.3175, 0.2933], ["H", "8j", 0.2445, 0.174, 0.2476], ["C", "4i", 0.0165, 0, 0.336], ["C", "4i", 0.0832, 0, 0.6795], ["C", "4i", 0.0948, 0, 0.5143], ["C", "4i", 0.4112, 0, 0.3355], ["C", "4i", 0.4179, 0, 0.5345], ["C", "4i", 0.493, 0, 0.3106], ["O", "4i", 0.0213, 0, 0.1817], ["O", "4i", 0.1491, 0, 0.8456], ["O", "4i", 0.3287, 0, 0.2012], ["O", "4i", 0.3405, 0, 0.5454], ["O", "8j", 0.1857, 0.256, 0.1901]], "relaxed_in": "r²SCAN+rVV10", "starting_structure": "a measured one from the Crystallography Open Database"}, "values": {"static_permittivity": 5.87, "electronic_permittivity": 3.18, "ionic_permittivity": 2.69, "refractive_index": 1.78, "principal_refractive_indices": [1.755, 1.765, 1.827], "birefringence": 0.072, "reflectance_below_the_gap": 0.079, "electronic_polarisability_Å3_per_formula_unit": 17.5, "static_permittivity_tensor": [[6.11, 0, -0.08], [0, 6.42, 0], [-0.08, 0, 5.06]], "electronic_permittivity_tensor": [[3.28, 0, 0.1], [0, 3.12, 0], [0.1, 0, 3.13]], "born_charges_e": [{"site": "Li1", "mean": 1.25, "tensor": [[1.07, 0, -0.14], [0, 0.87, 0], [-0.3, 0, 1.8]]}, {"site": "Li2", "mean": 1.17, "tensor": [[1.03, 0, 0.31], [0, 0.96, 0], [0.31, 0, 1.53]]}, {"site": "H1", "mean": 0.09, "tensor": [[-0.01, 0, 0], [0, 0.22, 0], [0, 0, 0.07]]}, {"site": "H2", "mean": 0.07, "tensor": [[0.05, 0, 0.06], [0, 0.21, 0], [0.06, 0, -0.05]]}, {"site": "H3", "mean": 0.63, "tensor": [[0.92, -0.41, -0.59], [-0.19, 0.62, 0.26], [-0.28, 0.18, 0.36]]}, {"site": "H4", "mean": 0.66, "tensor": [[1.05, -0.43, 0.16], [-0.26, 0.61, -0.05], [0.25, -0.1, 0.31]]}, {"site": "C1", "mean": 1.29, "tensor": [[0.62, 0, -0.59], [0, 0.78, 0], [-0.67, 0, 2.46]]}, {"site": "C2", "mean": 1.09, "tensor": [[0.38, 0, 0.22], [0, 0.4, 0], [0.39, 0, 2.49]]}, {"site": "C3", "mean": -0.92, "tensor": [[-0.06, 0, 0.11], [0, -0.96, 0], [0.09, 0, -1.73]]}, {"site": "C4", "mean": 1.24, "tensor": [[2.11, 0, 1.39], [0, 0.55, 0], [0.92, 0, 1.05]]}, {"site": "C5", "mean": 1.47, "tensor": [[3.07, 0, 0.39], [0, 0.97, 0], [0.33, 0, 0.37]]}, {"site": "C6", "mean": -0.91, "tensor": [[-1.73, 0, -0.71], [0, -0.75, 0], [-0.57, 0, -0.25]]}, {"site": "O1", "mean": -1.46, "tensor": [[-1.11, 0, 0.64], [0, -0.8, 0], [0.97, 0, -2.46]]}, {"site": "O2", "mean": -1.37, "tensor": [[-0.93, 0, -0.32], [0, -0.65, 0], [-0.76, 0, -2.53]]}, {"site": "O3", "mean": -1.54, "tensor": [[-2.21, 0, -1.33], [0, -0.8, 0], [-0.76, 0, -1.6]]}, {"site": "O4", "mean": -1.69, "tensor": [[-3.14, 0, 0.53], [0, -1.2, 0], [-0.01, 0, -0.73]]}, {"site": "O5", "mean": -1.18, "tensor": [[-1.54, 0.33, 0.14], [0.16, -1.12, -0.11], [0.03, -0.05, -0.89]]}], "infrared_active_frequencies_cm-1": [82, 106, 127, 130, 143, 154, 185, 195, 200, 231, 234, 247, 278, 360, 360, 384, 404, 413, 430, 438, 449, 462, 485, 498, 524, 546, 593, 688, 756, 776, 783, 796, 809, 831, 842, 846, 857, 889, 911, 1286, 1291, 1295, 1298, 1395, 1407, 1531, 1561, 1564, 1581, 1631, 1646, 3144, 3152, 3417, 3458, 3473, 3514], "permittivity_that_each_adds": [0.16, 0.05, 0.01, 0.02, 0.23, 0.04, 0.01, 0.07, 0.13, 0.09, 0.22, 0.02, 0.05, 0.05, 0.11, 0.06, 0.04, 0.04, 0.25, 0.07, 0.04, 0.0, 0.08, 0.08, 0.04, 0.1, 0.16, 0.13, 0.0, 0.01, 0.01, 0.01, 0.0, 0.03, 0.0, 0.0, 0.0, 0.01, 0.01, 0.01, 0.0, 0.01, 0.01, 0.02, 0.01, 0.09, 0.0, 0.06, 0.02, 0.0, 0.01, 0.0, 0.0, 0.0, 0.01, 0.01, 0.03], "other_optical_frequencies_cm-1": [74, 96, 103, 125, 135, 156, 158, 170, 196, 210, 217, 229, 239, 273, 346, 364, 369, 389, 410, 416, 439, 447, 492, 501, 512, 531, 532, 537, 544, 606, 686, 690, 691, 719, 725, 745, 756, 779, 846, 860, 862, 915, 1206, 1208, 1370, 1389, 1398, 1407, 1551, 1568, 1582, 1608, 1627, 1658, 3146, 3153, 3417, 3457, 3475, 3505], "highest_polar_longitudinal_frequency_cm-1": 3566}, "ground_state": {"method": "r²SCAN+rVV10", "program": "dft", "energy_above_hull_meV_per_atom": 170, "magnetic_order": "none"}, "notes_on_the_results": {"notes": ["Of the 2.69 that the ions add to the mean permittivity, 0.25 comes from the vibration at 430 cm⁻¹ (kinetic energy 62% Li and 30% O), 0.23 from that at 143 cm⁻¹ (53% O, 28% C and 11% H) and 0.22 from that at 234 cm⁻¹ (72% O, 15% C and 11% H). The lowest vibration that adds 0.1 or more is at 82 cm⁻¹ (73% O and 10% Li), and adds 0.16. The polar vibrations' mean frequency, weighted by what each adds and taken over inverse squares, is 210 cm⁻¹.", "The lowest optical vibration's kinetic energy is 73% O and 13% C, and the highest one's 93% H.", "The structure's symmetry forbids piezoelectricity."], "on_the_method": {"known_error": "In our tests against measurements, in r²SCAN, electronic permittivities of main-group and closed-shell compounds were typically 4% too high (65 crystals), and static ones under 20 were 4% off (85, mostly measured at room temperature), but no tested crystal was molecular or hydrogen-bonded."}}, "run_times": {"this_property": ["r²SCAN+rVV10 finite-difference Γ-point phonons with their ground state (40 atoms, 48 k-points): 10 min on 16 vCPUs (Intel Xeon).", "r²SCAN DFPT permittivity and Born charges with their ground state (40 atoms, 48 k-points, further k-points of its own for the field's response): 34 s on 16 vCPUs (AMD EPYC).", "Together these used 2.9 vCPU-hours."]}}